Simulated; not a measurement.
{"formula": "LiBa4Sb3O12", "space_group": "Im-3m", "property": "large polarons", "method": {"name": "r²SCAN, by Fröhlich's model and Feynman's solution of it, from the band masses, the Born charges and the vibrations at Γ", "program": "dft", "known_error": "In our tests on six simple semiconductors and halides, the electrons' coupling lay within 20% of the value that follows from measurements in five (listed by Devreese, arXiv:cond-mat/0004497) and was half of it in CuCl (whose measured phonon we took from memory), and holes, edges of d or f bands and compounds of Pb, Bi or Po weren't tested."}, "notes": ["Spin–orbit coupling is left out. Where an edge is made of the levels of Sb, other than s levels, it can change that carrier's mass severalfold, and the other values change with the mass.", "Masses are in electron masses, at the polar phonons' energy from each band edge, and α is the Fröhlich coupling. The model leaves out short-range forces, which can trap a carrier whatever its α.", "The remaining notes are on the crystal's structure and ground state.", "The gap in r²SCAN is typically 20 to 30% too narrow, by our tests."], "values": {"electron_frohlich_coupling": 2.09, "electron_polaron_binding_meV": 118, "electron_polaron_mass_m_e": 0.59, "hole_frohlich_coupling": 4.5, "hole_polaron_binding_meV": 264, "hole_polaron_mass_m_e": null, "mean_longitudinal_polar_phonon_meV": 55}, "structure": {"cell": {"a": 8.239}, "sites": [["Li", "2a", 0, 0, 0], ["Ba", "8c", 0.25, 0.25, 0.25], ["Sb", "6b", 0, 0.5, 0.5], ["O", "12d", 0.25, 0, 0.5], ["O", "12e", 0.269, 0, 0]], "relaxed_in": "r²SCAN", "starting_structure": "a calculated one from the Materials Project"}, "ground_state": {"method": "r²SCAN", "program": "dft", "energy_above_hull_meV_per_atom": 0, "magnetic_order": "none"}, "notes_on_the_results": {"notes": ["ε∞ is 4.06 and ε₀ is 24.6, and 1/ε∞ − 1/ε₀, as a mean over directions, is 0.206. The longitudinal polar modes that screen most lie between 40 and 91 meV.", "Electrons: the conductivity mass is 0.39, and α uses ⟨√m⟩² = 0.39. Summed over the polar modes, α is 2.09, and with a mean phonon of 55 meV the length √(ħ/2mω) is 13.4 Å. The polaron is bound by 118 meV, and its mass is 0.59.", "Holes: the conductivity mass is 2.2, and α uses ⟨√m⟩² = 1.8, over 3 bands. Summed over the polar modes, α is 4.50, and with a mean phonon of 55 meV the length √(ħ/2mω) is 6.2 Å. The polaron is bound by 264 meV, and its mass is 7.0. The bands' mixing, which is left out, would make the polaron heavier. By direction and band, the masses run from about 0.81 to 16 or more, so one mass stands for them only roughly. The band is no ellipsoid, and by a rough estimate its warping could change the polaron's mass by over a fifth. So the polaron's mass counts as no value.", "Each band within 0.12 eV of an edge is calculated out to 0.4 Å⁻¹ from it, and interpolated smoothly between the calculated directions. The conductivity mass is from the carriers' mean squared speed in those bands, by Boltzmann's weights. Their kT is set to two fifths of the phonons' energy, so that a parabolic band's current would be carried at that energy.", "For the coupling and the range of masses, a band is taken as a parabola in each direction, which understates α and the polaron's mass where it flattens further out. Where it doesn't reach the phonons' energy, the parabola is fitted where it comes nearest to that, and is rough. In the coupling, a split-off band counts by its Boltzmann factor at 300 K, or is left out if it's over 0.04 eV away and flat in some direction. A polaron's mass is the conductivity mass times the factor that Feynman's whole solution gives for the ellipsoid that best fits its band."]}, "run_times": {"this_property": ["r²SCAN DFPT Γ-point phonons, permittivity and Born charges with their ground state (20 atoms, 4×4×4 k-mesh, further k-points of its own for the field's response): 56 s on 16 vCPUs (Intel Xeon).", "r²SCAN single point with band energies, 2 runs (20 atoms, 32 k-points, bands at 49 k-points): 13 to 14 s each on 16 vCPUs (Intel Xeon).", "Together these used 22 vCPU-minutes."]}}